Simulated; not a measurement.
{"formula": "NiB", "space_group": "Cmcm", "property": "phonon-limited electrical resistivity", "method": {"name": "Harmonic phonons and their coupling to the electrons by linear response in r²SCAN, without spin–orbit coupling, and then the Boltzmann equation, whose result our own script scales to the converged plasma energy", "program": "dft", "known_error": "In our tests it gave 0.35 to 1.6 times the measured resistivities of 37 compounds, and typically 0.85 times."}, "notes": ["The mesh of phonons stands for a supercell 11 Å wide. The electrons' smearing of 0.4 eV, with which the phonons were calculated, can hide a weak charge-density wave. For the sums over the Fermi surface, the phonons and their coupling were interpolated onto a much denser mesh.", "The resistivity that is given without an axis is the inverse of the conductivity's mean over directions, the mean free path is a mean too, and the plasma energy a root mean square.", "In our tests on 20 superconductors, λ in r²SCAN was typically 1.5 times the value inferred from experiment."], "caution": "Some of these results are doubtful; see the notes after them.", "structure": {"cell": {"a": 2.917, "b": 7.308, "c": 2.964}, "sites": [["Ni", "4c", 0, 0.1467, 0.25], ["B", "4c", 0, 0.432, 0.25]], "relaxed_in": "r²SCAN", "starting_structure": "a measured one from the Crystallography Open Database"}, "values": {"resistivity_300K_microohm_cm": 9.7, "resistivity_by_axis_300K_microohm_cm": {"a": 12, "b": 9.5, "c": 8.3}, "resistivity_rise_300K_percent_per_K": 0.44, "resistivity_77K_microohm_cm": 0.84, "resistivity_of_8nm_wire_along_best_of_three_axes_300K_microohm_cm": 21, "current_weighted_mean_free_path_300K_nm": 12, "drude_lifetime_300K_fs": 19, "electronic_thermal_conductivity_by_wiedemann_franz_300K_W_per_m_K": 75, "plasma_energy_eV": 5.1, "plasma_energy_by_axis_eV": {"a": 4.3, "b": 5.2, "c": 5.7}, "root_mean_square_fermi_speed_1e6_m_per_s": 0.55, "states_of_both_spins_at_fermi_level_per_eV_per_atom": 0.26, "electron_phonon_coupling_lambda": 0.23, "transport_electron_phonon_coupling": 0.27, "phonon_energy_below_which_half_of_the_transport_coupling_lies_meV": 27, "phonon_energy_below_which_half_of_the_resistivity_at_77K_lies_meV": 22}, "measured": ["Measured: resistivity 50 μΩ cm (298 K).", "Measured: resistivity 50 μΩ cm (295 K)."], "ground_state": {"method": "r²SCAN", "program": "dft", "energy_above_hull_meV_per_atom": 2, "magnetic_order": "none"}, "notes_on_the_results": {"notes": ["In μΩ cm, the resistivity is 1207 times the transport coupling, λ_tr, over the square of the plasma energy in eV, times 0.83 for how fully 300 K excites the phonons, and times 0.93 for the rest: the current favours the states that scatter least, and the bands change within kT of the Fermi level. The rise with temperature and the value at 77 K are by Ziman's formula, which at 77 K lay 10 to 80% above the full Boltzmann equation in our tests.", "The wire is a square one along c, the best of three directions at right angles, whose walls scatter every electron diffusely. Wires in other directions may differ: in our two tests on cubic metals, they gave up to 7% more in NiAl, and about twice as much in ReO₃.", "The mean free path isn't scaled to the converged plasma energy, and its convergence with the mesh for the Fermi surface wasn't checked. With an eighth of the points on the mesh for the Fermi surface, the resistivity comes out 2% lower, and the wire's differs by 1%. The full mesh's density of states is within 3% of the converged one. The phonons' own mesh wasn't refined. At q = (0, 0, 0.5), q = (0, 1, 0.5) and q = (0.5, 0.5, 0) in the reciprocal axes of the cell that is given, where a distortion would double the primitive cell, the phonons are merely interpolated, so an instability there could be missed."]}, "run_times": {"this_property": ["r²SCAN single point (4 atoms, 288 k-points): 5 s on 4 vCPUs (AMD EPYC).", "r²SCAN relaxation (4 atoms, 1,200 k-points, 5 steps): 12 s on 4 vCPUs (AMD EPYC).", "r²SCAN relaxation (4 atoms, 6,600 k-points, 7 steps): 14 s on 16 vCPUs (AMD EPYC).", "r²SCAN DFPT electron–phonon coupling with its ground state, Boltzmann resistivity and Eliashberg equations (4 atoms, 972 k-points, 36-point q-mesh, 18,432-point fine k- and q-mesh): 31 min on 16 vCPUs (AMD EPYC).", "Together these used 8.4 vCPU-hours."]}}